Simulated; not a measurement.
{"formula": "C12H12CdO6", "space_group": "C222_1", "property": "Bader charges", "method": {"name": "r²SCAN+rVV10, with Bader's analysis of the density", "program": "our DFT code", "known_error": "In our tests on over 100 crystals, our DFT code's and VASP's mean charges of an element differed by 0.01 e in the median, and by about 0.3 e at most, in perchlorates, where our DFT code's match a calculation with all the electrons."}, "notes": ["Sites are numbered by element in the order of the structure's list, and are given only where an element's atoms differ by 0.05 e or more.", "A Bader charge is not an oxidation state: in a salt it's usually smaller, and in an alloy it also counts how the atoms share the space.", "Our own script averages the atoms' charges, and gives any maximum of the density on a bond between two like atoms of a non-metal or metalloid to those atoms.", "The remaining notes are on the crystal's structure and ground state.", "The gap in r²SCAN+rVV10 is typically 20 to 30% too narrow, by our tests."], "structure": {"cell": {"a": 5.301, "b": 11.944, "c": 18.609}, "sites": [["Cd", "4a", 0.0508, 0, 0], ["H", "4b", 0, 0.5374, 0.25], ["H", "4b", 0, 0.951, 0.25], ["H", "8c", 0.0661, 0.2276, 0.1241], ["H", "8c", 0.0055, 0.4299, 0.5696], ["H", "8c", 0.1406, 0.3141, 0.5462], ["H", "8c", 0.1751, 0.4549, 0.3406], ["H", "8c", 0.2115, 0.1379, 0.3294], ["C", "4b", 0, 0.628, 0.25], ["C", "4b", 0, 0.8599, 0.25], ["C", "8c", 0.0377, 0.3174, 0.1242], ["C", "8c", 0.1649, 0.3147, 0.7945], ["C", "8c", 0.1684, 0.1974, 0.7948], ["C", "8c", 0.1528, 0.3644, 0.339], ["C", "8c", 0.2245, 0.3803, 0.0826], ["O", "8c", 0.1259, 0.173, 0.5418], ["O", "8c", 0.1667, 0.3948, 0.5562], ["O", "8c", 0.2416, 0.4867, 0.0877]], "relaxed_in": "r²SCAN+rVV10", "starting_structure": "a measured one from the Crystallography Open Database"}, "values": {"mean_charges_e": {"Cd": 1.39, "H": 0.26, "C": 0.25, "O": -1.26}, "charges_of_unlike_sites_e": {"H1": 0.05, "H2": 0.05, "H3": 0.08, "H4": 0.65, "H5": 0.65, "H6": 0.07, "H7": 0.08, "C1": -0.03, "C2": -0.04, "C3": -0.02, "C4": -0.04, "C5": 0.01, "C6": -0.04, "C7": 1.63}, "mean_basin_volumes_Å3": {"Cd": 15.9, "H": 4.6, "C": 10.0, "O": 16.8}}, "ground_state": {"method": "r²SCAN+rVV10", "program": "our DFT code", "energy_above_hull_meV_per_atom": 153, "magnetic_order": "none"}, "notes_on_the_results": {"notes": ["The remaining notes are on the crystal's structure and ground state.", "Its volume ends 6% smaller than in the measured structure from which it began. The calculation leaves out thermal and zero-point expansion."]}, "run_times": {"this_property": ["Our DFT code, r²SCAN+rVV10 single point with Bader charges (62 atoms, 96 k-points): 57 s on 16 vCPUs (AMD EPYC)."]}}